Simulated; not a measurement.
{"formula": "Tl3Zn2MnF9", "space_group": "P-3m1", "property": "altermagnetism and spin splitting", "method": {"name": "r²SCAN+U (U = 1.7 eV on Mn)", "program": "dft", "known_error": "Its classing of a given order agreed with a second analysis for all 137 antiferromagnets in our tests, so it is as sure as the calculated order and structure."}, "notes": ["These values belong to the calculated collinear order, which may well not be the real one, and another order would have others.", "The values leave out spin–orbit coupling.", "The remaining notes are on the crystal's structure and ground state.", "In our tests on five chlorides and bromides, the gap in r²SCAN with a U was up to 1.5 eV too narrow. We have tested no fluoride, whose gap may be several eV too narrow.", "With spin–orbit coupling a gap in r²SCAN+U is usually too narrow, so it needn't be nearer the real one than the gap without.", "r²SCAN+U can choose the wrong magnetic order, or give one to a crystal that really has none."], "caution": "The crystal's structure or ground state is in some doubt; see the notes after the results.", "values": {"is_altermagnet": false, "largest_spin_moment_within_a_sphere_μB": 4.28}, "structure": {"cell": {"a": 5.883, "c": 7.211}, "sites": [["Tl", "1a", 0, 0, 0], ["Tl", "2d", "1/3", "2/3", 0.3306], ["Zn", "2d", "1/3", "2/3", 0.837], ["Mn", "1b", 0, 0, 0.5], ["F", "3e", 0.5, 0, 0], ["F", "6i", 0.1701, 0.8299, 0.6722]], "relaxed_in": "r²SCAN+U (U = 1.7 eV on Mn)", "starting_structure": "a calculated one from the Alexandria database"}, "ground_state": {"method": "r²SCAN+U", "program": "dft", "energy_above_hull_meV_per_atom": 0, "magnetic_order": "antiferromagnetic"}, "notes_on_the_results": {"notes": ["In the calculated order, spins are opposed in 2/3 of the Mn–Mn pairs at 5.88 Å and in all at 7.21 Å. The real crystal's pattern can be another.", "It isn't an altermagnet, since a translation takes one spin's atoms to the other's, which makes the two spins' bands the same at every k-point. None of the orders that were searched is one.", "The remaining notes are on the crystal's structure and ground state.", "The ground state's band edges weren't searched for again with spin–orbit coupling, so its gap with that may be too wide."]}}